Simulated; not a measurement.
{"material": "Ge/Si₀.₅₃₁₂₅Ge₀.₄₆₈₇₅ on Si₀.₁₂₅Ge₀.₈₇₅(110)", "family": "junctions of silicon, germanium and tin", "design": {"substrate": "Si0.125Ge0.875", "face": "110", "first": "Ge", "second": "Si0.53125Ge0.46875"}, "junction": "Ge/Si₀.₅₃₁₂₅Ge₀.₄₆₈₇₅ on Si₀.₁₂₅Ge₀.₈₇₅(110)", "substrate": "Si0.125Ge0.875", "face": "110", "method": "VASP. Each layer is strained to the substrate's lattice and relaxed in r²SCAN+rVV10. Its band edges are HSE06's, plus the shift that spin–orbit coupling gives the valence edge in r²SCAN. A superlattice of the two, relaxed in r²SCAN, lines them up. An alloy's conduction edge is the centre of its lowest unfolded valley. Its valence edge comes from the centre of its cell's three top levels, split again by the standard three-band formula, with its parents' calculated splitting under this strain and the cell's own strength of spin–orbit coupling.", "check_against_measurements": {"summary": "Against 19 measured junctions on (001), the barrier for holes missed by 0.10 eV on average, which passed narrowly. Most were measured by only one laboratory each, 17 have pure silicon as one side, and only three differ in tin, by up to 10%. The four barriers for electrons all join silicon to alloys with at most 35% germanium, so those in germanium-rich or tin alloys are unchecked, as are junctions of germanium with its tin alloys, the (110) face and the gaps.", "properties": {"barrier for holes": {"bar": "met", "least_change_taken_as_resolved": "0.2 eV"}, "barrier for electrons": {"bar": "missed, with only four measured junctions against the six needed, though those were 0.05 eV off on average", "least_change_taken_as_resolved": "0.2 eV"}}}, "limits": "The atoms are at rest and the interfaces abrupt. Each layer is taken as coherent and uniform, whether or not it could be grown so. This method's gaps are mostly too small, by up to about 0.3 eV in cubic III–V compounds, 0.5 in cubic II–VI ones and 0.9 in ZnO, so it can close a narrow gap that is really open. Against the centre of the top levels in cells of 256 atoms, in r²SCAN without spin–orbit coupling, an alloy's valence edge was mostly within 0.04 eV, but up to 0.12 too low in alloys of very unlike anions, whose highest, partly localised level lay up to 0.18 above it. The small cell also mixes the valleys, so the conduction edge can lie 0.3 eV above the cell's lowest level, and is then uncertain by about 0.1.", "definition": "A barrier is the step in energy that a carrier meets in passing from the first layer into the second, as the mean of the superlattice's two interfaces. For electrons it is the second layer's conduction edge less the first's, and for holes the first layer's valence edge less the second's.", "barriers_eV": {"HSE06": {"electrons": -0.143, "holes": 0.315}, "HSE06 with spin–orbit coupling": {"electrons": -0.143, "holes": 0.389}}, "alignment_as_calculated": "of type II, with electrons in the second layer and holes in the first, whose edges lie 0.53 eV apart, though its smaller barrier is near enough to zero for the method's error to change the type", "first_layer": {"material": "Ge", "cell": "four atoms", "unstrained_a_by_Vegards_law_A": 5.65, "mean_strain_in_plane_percent": -0.48, "strain_along_growth_axis_percent": 0.29, "mean_tensile_stress_in_plane_GPa": -0.9, "mean_bond_lengths_A": {"Ge–Ge": 2.441}, "band_gap_eV": {"HSE06": 0.771, "HSE06 with spin–orbit coupling": 0.676}, "HSE06_valleys_above_conduction_edge_eV": {"L": [0.09, 0.09, 0.0, 0.0], "Γ": [0.17], "Δ": [0.26, 0.26, 0.22], "X": [0.46, 0.46, 0.36]}, "r2SCAN_splitting_of_top_two_valence_bands_eV": 0.04, "structure_before_relaxing": {"cell_A": [[3.976, 0.0, 0.0], [0.0, 5.623, 0.0], [0.0, 0.0, 4.007]], "symbols": ["Ge", "Ge", "Ge", "Ge"], "positions_A": [[0.0, 0.0, 1.002], [0.0, 1.406, 3.005], [1.988, 2.812, 3.005], [1.988, 4.217, 1.002]]}, "structure_after_relaxing": {"cell_A": [[3.976, 0.0, 0.0], [0.0, 5.623, 0.0], [0.0, 0.0, 4.007]], "symbols": ["Ge", "Ge", "Ge", "Ge"], "positions_A": [[0.0, 0.003, 1.002], [-0.0, 1.403, 3.005], [1.988, 2.814, 3.005], [1.988, 4.215, 1.002]]}}, "second_layer": {"material": "Si0.53125Ge0.46875", "cell": "one special quasirandom structure of 32 atoms", "unstrained_a_by_Vegards_law_A": 5.534, "mean_strain_in_plane_percent": 1.61, "strain_along_growth_axis_percent": -0.91, "mean_tensile_stress_in_plane_GPa": 3.4, "mean_bond_lengths_A": {"Ge–Ge": 2.458, "Si–Ge": 2.417, "Si–Si": 2.378}, "band_gap_eV": {"HSE06": 0.944, "HSE06 with spin–orbit coupling": 0.922}, "HSE06_valleys_above_conduction_edge_eV": {"Δ": [0.0, 0.0, 0.03], "X": [0.13, 0.14, 0.06], "L": [0.18, 0.23, 0.49, 0.47], "Γ": [1.21]}, "splitting_of_top_two_valence_bands_from_its_parents_under_this_strain_eV": 0.162, "small_cells_own_highest_level_above_the_valence_edge_eV": 0.012, "structure_before_relaxing": {"cell_A": [[7.952, 0.0, 0.0], [0.0, 11.246, 0.0], [0.0, 0.0, 7.752]], "symbols": ["Ge", "Si", "Si", "Ge", "Si", "Ge", "Si", "Si", "Ge", "Si", "Ge", "Si", "Si", "Ge", "Ge", "Ge", "Ge", "Si", "Si", "Si", "Si", "Ge", "Si", "Ge", "Si", "Si", "Ge", "Ge", "Si", "Ge", "Ge", "Si"], "positions_A": [[0.0, 0.0, 0.969], [0.0, 1.406, 2.907], [1.988, 2.812, 2.907], [1.988, 4.217, 0.969], [0.0, 0.0, 4.845], [0.0, 1.406, 6.783], [1.988, 2.812, 6.783], [1.988, 4.217, 4.845], [0.0, 5.623, 0.969], [0.0, 7.029, 2.907], [1.988, 8.434, 2.907], [1.988, 9.84, 0.969], [0.0, 5.623, 4.845], [0.0, 7.029, 6.783], [1.988, 8.434, 6.783], [1.988, 9.84, 4.845], [3.976, 0.0, 0.969], [3.976, 1.406, 2.907], [5.964, 2.812, 2.907], [5.964, 4.217, 0.969], [3.976, 0.0, 4.845], [3.976, 1.406, 6.783], [5.964, 2.812, 6.783], [5.964, 4.217, 4.845], [3.976, 5.623, 0.969], [3.976, 7.029, 2.907], [5.964, 8.434, 2.907], [5.964, 9.84, 0.969], [3.976, 5.623, 4.845], [3.976, 7.029, 6.783], [5.964, 8.434, 6.783], [5.964, 9.84, 4.845]]}, "structure_after_relaxing": {"cell_A": [[7.952, 0.0, 0.0], [0.0, 11.246, 0.0], [0.0, 0.0, 7.755]], "symbols": ["Ge", "Si", "Si", "Ge", "Si", "Ge", "Si", "Si", "Ge", "Si", "Ge", "Si", "Si", "Ge", "Ge", "Ge", "Ge", "Si", "Si", "Si", "Si", "Ge", "Si", "Ge", "Si", "Si", "Ge", "Ge", "Si", "Ge", "Ge", "Si"], "positions_A": [[0.031, 0.012, 0.999], [-0.001, 1.444, 2.933], [1.991, 2.782, 2.949], [2.015, 4.192, 0.985], [-0.03, 0.017, 4.816], [-0.001, 1.449, 6.759], [1.992, 2.837, 6.746], [1.989, 4.225, 4.831], [-0.031, 5.591, 1.001], [0.001, 7.009, 2.938], [1.992, 8.39, 2.891], [1.988, 9.845, 0.987], [0.029, 5.595, 4.818], [0.001, 7.013, 6.756], [1.993, 8.451, 6.802], [1.992, 9.901, 4.828], [3.945, 0.012, 0.999], [3.976, 1.439, 2.938], [5.959, 2.782, 2.894], [5.938, 4.191, 0.986], [4.006, 0.016, 4.816], [3.976, 1.443, 6.754], [5.959, 2.837, 6.803], [5.964, 4.228, 4.832], [4.005, 5.592, 1.0], [3.976, 6.987, 2.914], [5.961, 8.389, 2.951], [5.964, 9.847, 0.986], [3.947, 5.593, 4.818], [3.976, 6.989, 6.782], [5.96, 8.45, 6.743], [5.96, 9.896, 4.828]]}}, "superlattice_before_relaxing": {"cell_A": [[7.952, 0.0, 0.0], [0.0, 11.246, 0.0], [0.0, 0.0, 31.538]], "symbols": ["Ge", "Ge", "Ge", "Ge", "Ge", "Ge", "Ge", "Ge", "Ge", "Ge", "Ge", "Ge", "Ge", "Ge", "Ge", "Ge", "Ge", "Ge", "Ge", "Ge", "Ge", "Ge", "Ge", "Ge", "Ge", "Ge", "Ge", "Ge", "Ge", "Ge", "Ge", "Ge", "Ge", "Ge", "Ge", "Ge", "Ge", "Ge", "Ge", "Ge", "Ge", "Ge", "Ge", "Ge", "Ge", "Ge", "Ge", "Ge", "Ge", "Ge", "Ge", "Ge", "Ge", "Ge", "Ge", "Ge", "Ge", "Ge", "Ge", "Ge", "Ge", "Ge", "Ge", "Ge", "Ge", "Si", "Si", "Ge", "Si", "Ge", "Si", "Si", "Ge", "Si", "Ge", "Si", "Si", "Ge", "Ge", "Ge", "Ge", "Si", "Si", "Si", "Si", "Ge", "Si", "Ge", "Si", "Si", "Ge", "Ge", "Si", "Ge", "Ge", "Si", "Ge", "Si", "Si", "Ge", "Si", "Ge", "Si", "Si", "Ge", "Si", "Ge", "Si", "Si", "Ge", "Ge", "Ge", "Ge", "Si", "Si", "Si", "Si", "Ge", "Si", "Ge", "Si", "Si", "Ge", "Ge", "Si", "Ge", "Ge", "Si"], "positions_A": [[0.0, 0.003, 1.002], [0.0, 1.403, 3.005], [1.988, 2.814, 3.005], [1.988, 4.215, 1.002], [0.0, 0.003, 5.009], [0.0, 1.403, 7.012], [1.988, 2.814, 7.012], [1.988, 4.215, 5.009], [0.0, 0.003, 9.015], [0.0, 1.403, 11.019], [1.988, 2.814, 11.019], [1.988, 4.215, 9.015], [0.0, 0.003, 13.022], [0.0, 1.403, 15.026], [1.988, 2.814, 15.026], [1.988, 4.215, 13.022], [0.0, 5.626, 1.002], [0.0, 7.026, 3.005], [1.988, 8.437, 3.005], [1.988, 9.838, 1.002], [0.0, 5.626, 5.009], [0.0, 7.026, 7.012], [1.988, 8.437, 7.012], [1.988, 9.838, 5.009], [0.0, 5.626, 9.015], [0.0, 7.026, 11.019], [1.988, 8.437, 11.019], [1.988, 9.838, 9.015], [0.0, 5.626, 13.022], [0.0, 7.026, 15.026], [1.988, 8.437, 15.026], [1.988, 9.838, 13.022], [3.976, 0.003, 1.002], [3.976, 1.403, 3.005], [5.964, 2.814, 3.005], [5.964, 4.215, 1.002], [3.976, 0.003, 5.009], [3.976, 1.403, 7.012], [5.964, 2.814, 7.012], [5.964, 4.215, 5.009], [3.976, 0.003, 9.015], [3.976, 1.403, 11.019], [5.964, 2.814, 11.019], [5.964, 4.215, 9.015], [3.976, 0.003, 13.022], [3.976, 1.403, 15.026], [5.964, 2.814, 15.026], [5.964, 4.215, 13.022], [3.976, 5.626, 1.002], [3.976, 7.026, 3.005], [5.964, 8.437, 3.005], [5.964, 9.838, 1.002], [3.976, 5.626, 5.009], [3.976, 7.026, 7.012], [5.964, 8.437, 7.012], [5.964, 9.838, 5.009], [3.976, 5.626, 9.015], [3.976, 7.026, 11.019], [5.964, 8.437, 11.019], [5.964, 9.838, 9.015], [3.976, 5.626, 13.022], [3.976, 7.026, 15.026], [5.964, 8.437, 15.026], [5.964, 9.838, 13.022], [0.031, 0.012, 17.027], [7.951, 1.444, 18.961], [1.991, 2.782, 18.977], [2.015, 4.192, 17.013], [7.922, 0.017, 20.844], [7.951, 1.449, 22.786], [1.992, 2.837, 22.774], [1.989, 4.225, 20.859], [7.922, 5.591, 17.028], [0.001, 7.009, 18.965], [1.992, 8.39, 18.918], [1.988, 9.845, 17.014], [0.029, 5.595, 20.845], [0.001, 7.013, 22.784], [1.993, 8.451, 22.83], [1.992, 9.901, 20.855], [3.945, 0.012, 17.027], [3.976, 1.439, 18.965], [5.959, 2.782, 18.921], [5.938, 4.191, 17.014], [4.006, 0.016, 20.843], [3.976, 1.443, 22.781], [5.959, 2.837, 22.83], [5.964, 4.228, 20.86], [4.005, 5.592, 17.028], [3.976, 6.987, 18.941], [5.961, 8.389, 18.979], [5.964, 9.847, 17.014], [3.947, 5.593, 20.845], [3.976, 6.989, 22.809], [5.96, 8.45, 22.77], [5.96, 9.896, 20.855], [0.031, 0.012, 24.782], [7.951, 1.444, 26.716], [1.991, 2.782, 26.732], [2.015, 4.192, 24.768], [7.922, 0.017, 28.599], [7.951, 1.449, 30.541], [1.992, 2.837, 30.529], [1.989, 4.225, 28.614], [7.922, 5.591, 24.784], [0.001, 7.009, 26.721], [1.992, 8.39, 26.673], [1.988, 9.845, 24.769], [0.029, 5.595, 28.6], [0.001, 7.013, 30.539], [1.993, 8.451, 30.585], [1.992, 9.901, 28.611], [3.945, 0.012, 24.782], [3.976, 1.439, 26.72], [5.959, 2.782, 26.676], [5.938, 4.191, 24.769], [4.006, 0.016, 28.598], [3.976, 1.443, 30.536], [5.959, 2.837, 30.585], [5.964, 4.228, 28.615], [4.005, 5.592, 24.783], [3.976, 6.987, 26.697], [5.961, 8.389, 26.734], [5.964, 9.847, 24.769], [3.947, 5.593, 28.601], [3.976, 6.989, 30.565], [5.96, 8.45, 30.526], [5.96, 9.896, 28.611]]}, "superlattice_after_relaxing": {"cell_A": [[7.952, 0.0, 0.0], [0.0, 11.246, 0.0], [0.0, 0.0, 31.538]], "symbols": ["Ge", "Ge", "Ge", "Ge", "Ge", "Ge", "Ge", "Ge", "Ge", "Ge", "Ge", "Ge", "Ge", "Ge", "Ge", "Ge", "Ge", "Ge", "Ge", "Ge", "Ge", "Ge", "Ge", "Ge", "Ge", "Ge", "Ge", "Ge", "Ge", "Ge", "Ge", "Ge", "Ge", "Ge", "Ge", "Ge", "Ge", "Ge", "Ge", "Ge", "Ge", "Ge", "Ge", "Ge", "Ge", "Ge", "Ge", "Ge", "Ge", "Ge", "Ge", "Ge", "Ge", "Ge", "Ge", "Ge", "Ge", "Ge", "Ge", "Ge", "Ge", "Ge", "Ge", "Ge", "Ge", "Si", "Si", "Ge", "Si", "Ge", "Si", "Si", "Ge", "Si", "Ge", "Si", "Si", "Ge", "Ge", "Ge", "Ge", "Si", "Si", "Si", "Si", "Ge", "Si", "Ge", "Si", "Si", "Ge", "Ge", "Si", "Ge", "Ge", "Si", "Ge", "Si", "Si", "Ge", "Si", "Ge", "Si", "Si", "Ge", "Si", "Ge", "Si", "Si", "Ge", "Ge", "Ge", "Ge", "Si", "Si", "Si", "Si", "Ge", "Si", "Ge", "Si", "Si", "Ge", "Ge", "Si", "Ge", "Ge", "Si"], "positions_A": [[0.001, 0.021, 0.996], [-0.0, 1.404, 3.009], [1.988, 2.818, 2.995], [1.987, 4.193, 0.967], [0.0, 0.001, 5.011], [-0.0, 1.402, 7.014], [1.988, 2.815, 7.007], [1.988, 4.216, 5.001], [-0.0, 0.003, 9.019], [-0.0, 1.398, 11.026], [1.987, 2.813, 11.021], [1.988, 4.211, 9.016], [-0.001, 0.002, 13.035], [-0.0, 1.41, 15.036], [1.993, 2.821, 15.028], [1.988, 4.216, 13.024], [-0.001, 5.62, 0.992], [-0.0, 7.021, 2.999], [1.988, 8.438, 3.011], [1.988, 9.847, 1.016], [-0.001, 5.628, 5.007], [-0.001, 7.024, 7.015], [1.988, 8.436, 7.02], [1.988, 9.833, 5.017], [-0.0, 5.624, 9.018], [-0.001, 7.024, 11.021], [1.987, 8.438, 11.026], [1.988, 9.837, 9.023], [0.001, 5.629, 13.028], [0.001, 7.018, 15.041], [1.994, 8.442, 15.057], [1.989, 9.828, 13.037], [3.975, 0.022, 0.998], [3.976, 1.404, 3.01], [5.964, 2.817, 3.004], [5.964, 4.194, 0.98], [3.975, 0.0, 5.01], [3.976, 1.402, 7.012], [5.963, 2.815, 7.014], [5.964, 4.216, 5.008], [3.976, 0.004, 9.017], [3.975, 1.4, 11.022], [5.964, 2.813, 11.031], [5.964, 4.211, 9.023], [3.977, 0.0, 13.025], [3.975, 1.4, 15.027], [5.958, 2.833, 15.062], [5.963, 4.213, 13.039], [3.977, 5.619, 0.987], [3.976, 7.021, 2.996], [5.964, 8.439, 3.002], [5.964, 9.846, 1.002], [3.976, 5.628, 5.007], [3.976, 7.023, 7.017], [5.964, 8.436, 7.013], [5.964, 9.833, 5.009], [3.976, 5.624, 9.024], [3.976, 7.026, 11.03], [5.965, 8.438, 11.016], [5.964, 9.837, 9.015], [3.975, 5.63, 13.039], [3.976, 6.994, 15.075], [5.959, 8.428, 15.023], [5.962, 9.83, 13.022], [0.031, -0.003, 17.034], [7.951, 1.445, 18.957], [1.992, 2.779, 18.986], [2.016, 4.212, 17.046], [7.922, 0.021, 20.841], [7.951, 1.451, 22.784], [1.992, 2.837, 22.777], [1.989, 4.222, 20.864], [7.922, 5.594, 17.037], [0.001, 7.012, 18.971], [1.992, 8.389, 18.912], [1.988, 9.838, 17.002], [0.03, 5.591, 20.844], [0.002, 7.013, 22.78], [1.993, 8.452, 22.823], [1.992, 9.905, 20.848], [3.945, -0.004, 17.032], [3.976, 1.44, 18.961], [5.96, 2.782, 18.921], [5.937, 4.21, 17.035], [4.007, 0.02, 20.841], [3.977, 1.445, 22.78], [5.959, 2.837, 22.828], [5.964, 4.226, 20.859], [4.005, 5.596, 17.042], [3.977, 6.991, 18.949], [5.961, 8.388, 18.982], [5.964, 9.84, 17.012], [3.947, 5.589, 20.845], [3.977, 6.99, 22.803], [5.96, 8.452, 22.767], [5.961, 9.901, 20.853], [0.032, 0.014, 24.78], [7.951, 1.45, 26.71], [1.992, 2.784, 26.729], [2.016, 4.194, 24.767], [7.923, 0.02, 28.587], [7.951, 1.445, 30.531], [1.988, 2.83, 30.525], [1.988, 4.223, 28.612], [7.921, 5.591, 24.78], [0.001, 7.008, 26.718], [1.993, 8.388, 26.668], [1.988, 9.846, 24.764], [0.029, 5.589, 28.595], [0.0, 7.02, 30.524], [1.988, 8.446, 30.557], [1.99, 9.91, 28.599], [3.945, 0.014, 24.782], [3.976, 1.443, 26.718], [5.959, 2.784, 26.664], [5.937, 4.193, 24.762], [4.006, 0.02, 28.596], [3.978, 1.447, 30.535], [5.965, 2.82, 30.552], [5.964, 4.227, 28.6], [4.006, 5.592, 24.774], [3.977, 6.985, 26.686], [5.96, 8.389, 26.737], [5.965, 9.847, 24.769], [3.948, 5.588, 28.584], [3.976, 7.02, 30.515], [5.964, 8.46, 30.527], [5.962, 9.905, 28.61]]}, "run_times": ["r²SCAN+rVV10 relaxation of a strained layer in VASP, 2 runs (4 to 32 atoms): 109 to 1,499 s each on 16 vCPUs (AMD EPYC, Intel Xeon).", "r²SCAN and HSE06 levels of a strained layer in VASP, 2 runs (4 to 32 atoms): 327 to 1,917 s each on 16 vCPUs (AMD EPYC).", "r²SCAN levels of a strained layer, without and with spin–orbit coupling, in VASP, 2 runs (4 to 32 atoms): 55 to 643 s each on 16 vCPUs (AMD EPYC, Intel Xeon).", "r²SCAN relaxation of the superlattice in VASP (128 atoms): 2,089 s on 60 vCPUs (AMD EPYC)."]}